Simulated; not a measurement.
{"formula": "FeNpBr6", "space_group": "P-31m", "property": "orbital make-up of the electronic states", "method": {"name": "r²SCAN+U+rVV10 (U = 2.5 eV on Fe), with Löwdin's projections of the states", "program": "our DFT code", "known_error": "In our tests on eleven compounds of Cr to Ni, VASP's U, which acts on other orbitals than our DFT code's, gave the d states 1 to 9 points more of the valence edge, in one made the lowest empty state another band's, and moved the d states' centre up by up to 0.4 eV and the anion's p down by up to 0.6 in the five where those were compared, while another choice of orbitals often changes a share by 10 to 60% of itself."}, "notes": ["Our DFT code projects the states on free atoms' orbitals, made orthogonal by Löwdin's method, and our own script averages over energy, so counts and shares are approximate.", "A shell's centre is the mean energy of the middle 80% of its filled states, over all its element's atoms, and its marks are the means around their 10% and 90% points. Its count includes its share of the bonds, so a formally empty shell has one too.", "Energies are from the valence-band top, and states are counted down to −12 eV, or −17 for Np 6d and Br 4p. A shell may have gaps between its marks, so its centre is a mean and needn't be a level. Weight in a distant band can pull a mark far out, and the centre too.", "The U lowers the filled states of the shell that it acts on and raises the empty ones, so these figures depend on its size.", "In reality the 5f states of Np are much changed by spin–orbit coupling and by correlation, which are left out, so their figures are only a rough guide.", "The shares of the highest filled and the lowest empty state are means over any states that are degenerate with them. Those within 0.3 eV can differ, since a flatter band nearby can outweigh that state.", "The rest of the states lies in shells that aren't named, such as most elements' outer s, or in no orbital, as between the atoms. Most metals' empty p shells aren't projected on, so their neighbours' counts and shares take in part of that weight.", "The d shell of Np is wide enough to take in part of the neighbours' states, so its weight in the filled states can be too high.", "These states are calculated without spin–orbit coupling, which would split Br 4p.", "The remaining notes are on the crystal's structure and ground state.", "A partly filled 5f shell has several states in r²SCAN, and a calculation can end in one that is up to 0.1 eV per atom above the lowest, with another gap and another ranking of the magnetic orders.", "The ground state's moments on neptunium are the spins alone, without the orbital moments that spin–orbit coupling brings. The real moments on neptunium, and their order, may be quite different, or they may vanish.", "r²SCAN puts the filled 5f levels of neptunium too high and the empty ones too low, so the real gap may be much wider than r²SCAN's, as it was by 1.5 to 2 eV in our tests of three dioxides.", "r²SCAN+U+rVV10 can choose the wrong magnetic order, or give one to a crystal that really has none."], "caution": "The crystal's structure or ground state is in some doubt; see the notes after the results.", "structure": {"cell": {"a": 6.672, "c": 6.571}, "sites": [["Fe", "1a", 0, 0, 0], ["Np", "1b", 0, 0, 0.5], ["Br", "6k", 0.321, 0, 0.2338]], "relaxed_in": "r²SCAN+U+rVV10 (U = 2.5 eV on Fe)", "starting_structure": "a calculated one from the Alexandria database"}, "values": {"filled_shells": {"Fe 3d": {"electrons_per_atom": 6.2, "centre_eV": -4.07, "lower_mark_eV": -5.3, "upper_mark_eV": -0.7}, "Np 6d": {"electrons_per_atom": 2.2, "centre_eV": null, "lower_mark_eV": null, "upper_mark_eV": -1.6}, "Np 5f": {"electrons_per_atom": 3.9, "centre_eV": -0.64, "lower_mark_eV": -1.9, "upper_mark_eV": -0.1}, "Br 4p": {"electrons_per_atom": 5.3, "centre_eV": -1.95, "lower_mark_eV": -3.4, "upper_mark_eV": -0.8}}, "shares_within_0.3_eV_of_the_valence_band_top_percent": {"Np 5f": 73, "Br 4p": 25, "Fe 3d": 1}, "shares_within_0.3_eV_of_the_conduction_band_bottom_percent": {"Np 5f": 80, "Br 4p": 16, "Fe 3d": 3, "the rest": 1}, "shares_of_the_highest_filled_state_percent": {"Np 5f": 53, "Br 4p": 46}, "shares_of_the_lowest_empty_state_percent": {"Np 5f": 81, "Br 4p": 18, "the rest": 1}}, "ground_state": {"method": "r²SCAN+U+rVV10", "program": "our DFT code", "energy_above_hull_meV_per_atom": 0, "magnetic_order": "antiferromagnetic"}, "notes_on_the_results": {"notes": ["Part of Np 6d lies far down, among the s bands, which pull its lower mark down to −14.2 eV, and can pull its centre too, which comes out at −4.43 eV, so neither is given as a value.", "The remaining notes are on the crystal's structure and ground state.", "The crystal's relaxation began in space group C2/m with 8 atoms in the primitive cell, and ended within 0.03 Å of the higher symmetry of space group P-31m.", "The electrons with a U may settle in several states, and this is the lowest that a search found in this cell."]}, "run_times": {"this_property": ["Our DFT code, r²SCAN+U+rVV10 single point with density of states (16 atoms, 96 k-points, 1,080-point k-mesh for the density of states, spin-polarised): 12 min on 16 vCPUs (Intel Xeon)."]}}